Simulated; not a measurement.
{"step": "MoO2F2* → MoO2F* + F*", "face": "Mo(110)", "about": "Part of a network of reactions for the thermal atomic layer deposition of Mo on itself. The slab was cut from the crystal at rev-vdW-DF2's lattice (a = 3.149 Å), and is 6.7 Å thick, with its lowest 50% of atoms held. In rev-vdW-DF2's tests of this slab with Cl, CO and an adatom, a finer k-mesh than the energies' moved an energy of adsorption by up to 0.03 eV (1.5%), a wider cell (where the site was the same) by 0.02 eV (0.8%), and more held layers by 0.02 eV (0.9%), where the percentages are of those energies' mean size. ", "method": "Plane-wave PAW DFT in our DFT code. rev-vdW-DF2 made the structures and vibrations, from starts that learned potentials proposed, and r²SCAN+rVV10, optB88-vdW and RPBE are single points on those structures. optB88-vdW is close kin to rev-vdW-DF2, so their agreement shows little, and RPBE has no dispersion, so it binds large fragments too weakly. A star marks what is adsorbed. Each fragment is alone in its cell on a clean face, where a film that grows is crowded and rough. Energies are electronic, with no zero-point energy unless they say so. The slab is Mo64, with its lowest 32 atoms held, in a cell of 1.12 nm² by 22.5 Å, with a dipole correction. Its k-mesh is 2×2 shifted for structures and 3×3 for energies, which are extrapolated from a Gaussian smearing of 0.2 eV. Each energy had a search for lower electronic states. rev-vdW-DF2's also tested for a magnet, and the other methods have spin only where it found one. Wavenumbers are with the slab held still, so by the reduced mass the stretch of a bond to one of its atoms is too low, by up to about half where that atom is much the lighter. Reactants and products are each at their lowest found, and apart, from runs that aren't among those timed here. For a metal complex that any cycle doses, a whole silane, H2, O2, O3 and N2O, that is only among the forms in which it lands from the gas. Free molecules and solids were relaxed in rev-vdW-DF2 too, in cells and meshes of their own, and each method has one cutoff for them and the slab. Atoms count as bonded within 1.22 times the sum of their covalent radii plus 0.1 Å, and hollows of different stacking aren't told apart.", "search": "The learned potential PET-MAD began 18 scans and 40 guesses with the bonds half made, and refined the lowest, which it also tried at 24 other places. Another learned potential climbed from 32 copies of the lowest tops. DFT tried 4 of the lowest paths, and a lower one may exist. Moves between sites and conformers are taken to be faster than the step. One calculator jumped between all these structures, which is the likely cause of any warning on its trajectory's energy.", "known_errors": ["Against 15 barriers of small molecules on Ru, Rh, Ir and NiAl, derived from measurements (three are those of functionals that match molecular beams, one of them RPBE), the mean absolute error was 0.41 eV (46% of the mean size) in rev-vdW-DF2, 0.50 (55%) in r²SCAN+rVV10, 0.35 (39%) in optB88-vdW and 0.16 (18%) in RPBE. On average rev-vdW-DF2 put the 7 from the gas 0.56 eV (77%) too low, the 5 splittings on the surface 0.29 eV (31%) too low and the 3 recombinations 0.28 eV (22%) too high. In rev-vdW-DF2, 29 differences between them of over 0.2 eV (0.87 on average) were 58% off, and 86% had the right sign. So rev-vdW-DF2 missed our pass mark (0.2 eV and 25%, with differences under 50% off and 85% right in sign). RPBE met it. Trends between faces are barely tested. No measured case had a halogen, a precursor or a large ligand, or was on Mo or a silicide.", "In all 26 whole reactions that were checked against tabulated enthalpies (of metal halides, carbonyls and RuO₄), all four methods put the way from the gaseous precursor to the film too far uphill, by a mean 1.6 to 1.9 eV a molecule (47% to 57% of the mean size). Their spread doesn't show this error, and how it's shared among the steps is unknown.", "A random 162 steps were searched again on PET-MAD alone, about three times as hard and from another seed. In rev-vdW-DF2 its top was over 0.1 eV lower (about 14% of a typical barrier) in 24, and that much higher in 11. Only 10 of the lower ones were converged saddles that lead to the products, and those were at most 0.5 eV lower.", "As a test of the program alone, VASP made r²SCAN+rVV10 single points on the same structures for 1099 steps of smaller fragments without spin. Its barriers differed from our DFT code's by a mean 0.004 eV (0.6% of their mean size), and by at most 0.03."], "outcome": "The top is a saddle that was converged on DFT's forces, with a negative curvature along its mode. DFT relaxations from its two sides gave the structures before and after it. Those could stop at 0.05 eV/Å, so either may be a shelf and no true minimum.", "top_above_the_reactants_eV": {"rev-vdW-DF2": 0.45, "r²SCAN+rVV10": 0.43, "optB88-vdW": 0.42, "RPBE": 0.48, "range": "0.06 eV, 13% of their mean size (0.03 eV without RPBE)"}, "top_above_the_free_molecule_eV": {"rev-vdW-DF2": -3.6, "r²SCAN+rVV10": -4.11, "optB88-vdW": -3.66, "RPBE": -2.03, "range": "2.08 eV, 62% of their mean size (0.51 eV without RPBE)", "signs": "agree"}, "reaction_energy_eV": {"rev-vdW-DF2": -0.27, "r²SCAN+rVV10": -0.36, "optB88-vdW": -0.27, "RPBE": -0.16, "range": "0.20 eV, 75% of their mean size (0.09 eV without RPBE)", "signs": "agree"}, "rates": {"about": "By transition-state theory, at kT/h over the highest in free energy of the top and the two sides, with no tunnelling, diffusion or count of equivalent paths. Where two fragments meet, a constant is per site, and is to be multiplied by both coverages. The adsorbate's atoms vibrate harmonically on a rigid slab, with imaginary modes and those under 50 cm⁻¹ raised to that, which understates the entropy of what is loosely bound.", "°C": [200, 300, 400], "forward": {"rev-vdW-DF2_zero_point_change_to_the_top_eV": -0.03, "rev-vdW-DF2_prefactor_over_the_top_at_300_°C_per_s": "7.0e+12", "log10_rate_constant_per_s": {"rev-vdW-DF2": [8.3, 9.2, 9.7], "r²SCAN+rVV10": [8.5, 9.3, 9.9], "optB88-vdW": [8.7, 9.4, 10.0], "RPBE": [8.0, 8.9, 9.5], "range": [0.7, 0.5, 0.5], "range_without_RPBE": [0.4, 0.2, 0.3]}}, "backward": {"rev-vdW-DF2_zero_point_change_to_the_top_eV": 0.0, "rev-vdW-DF2_prefactor_over_the_top_at_300_°C_per_s": "2.3e+12", "log10_rate_constant_per_s": {"rev-vdW-DF2": [4.7, 6.1, 7.0], "r²SCAN+rVV10": [3.9, 5.4, 6.5], "optB88-vdW": [5.0, 6.3, 7.2], "RPBE": [5.5, 6.7, 7.6], "range": [1.6, 1.3, 1.1], "range_without_RPBE": [1.1, 0.9, 0.7]}}, "from_the_gas": {"about": "Of an ideal gas that is trapped at every collision, and then either leaves or takes this step, on 15 sites a nm².", "collisions_per_site_and_s_at_10_Pa": [6300.0, 5700.0, 5300.0], "log10_chance_per_collision": {"rev-vdW-DF2": [0.0, 0.0, 0.0], "r²SCAN+rVV10": [0.0, 0.0, 0.0], "optB88-vdW": [0.0, 0.0, 0.0], "RPBE": [0.0, 0.0, 0.0], "range": [0.0, 0.0, 0.0], "range_without_RPBE": [0.0, 0.0, 0.0]}}}, "in_rev-vdW-DF2": {"apart": {"MoO2F2*": "Mo to 4 Mo; O to 3 Mo (×2)", "MoO2F*": "Mo to 4 Mo; O to 3 Mo (×2)", "F*": "F to 3 Mo"}, "along_the_path": {"before": {"eV_against_the_top_on_the_structures_mesh": -0.13, "parting_Mo1–F3_Å": 2.1, "bonded": "Mo to 4 Mo; F to 1 Mo; O to 3 Mo; O to 2 Mo"}, "top": {"eV_against_the_top_on_the_structures_mesh": 0.0, "parting_Mo1–F3_Å": 2.96, "bonded": "Mo to 4 Mo; F to 2 Mo; O to 3 Mo; O to 2 Mo"}, "after": {"eV_against_the_top_on_the_structures_mesh": -0.26, "parting_Mo1–F3_Å": 5.24, "bonded": "Mo to 4 Mo; F to 3 Mo; O to 3 Mo; O to 2 Mo"}}, "at_the_top": {"bonds_to_the_slab_Å": {"Mo1–Mo(s)": [2.37, 2.72, 3.09, 3.38], "F3–Mo(s)": [2.17, 2.19], "O4–Mo(s)": [2.12, 2.17, 2.24], "O5–Mo(s)": [2.11, 2.15]}, "own_bonds_Å": {"Mo1–F2": 1.89, "Mo1–O4": 2.02, "Mo1–O5": 1.93}, "bader_charge_e": -2.09, "bader_charges_e": {"Mo1": 1.43, "F2": -0.63, "F3": -0.72, "O4": -1.13, "O5": -1.05}, "work_function_eV": {"clean": 4.84, "with_it": 5.15}, "d_band_centre_of_the_bonded_atoms_when_clean_eV": -0.21, "largest_move_of_a_slab_atom_Å": 0.19, "wavenumbers_cm-1": "44 65 96 112 156 194 206 256 272 351 369 392 489 540 625", "structure_Å": "Mo1 0.00 0.00 2.03; F2 -1.15 0.40 3.47; F3 -1.56 -2.50 1.78; O4 1.29 -1.44 1.43; O5 1.24 1.45 1.73; Mo(s) -1.15 0.21 -0.03; Mo(s) -0.14 -2.42 0.12; Mo(s) 1.86 0.24 0.06; Mo(s) 0.70 2.71 0.13; Mo(s) -2.88 -2.34 0.07; Mo(s) 2.61 -2.39 0.08"}}, "doubts": ["Some of these results are doubtful; see the notes after them."], "notes_on_the_results": {"doubts": ["On a rigid slab the saddle has no imaginary mode, so its lowest one is left out of the rates.", "On PET-MAD the molecule broke as it landed in 37 of 112 tries, so it probably also has a faster way to split than this one."]}, "run_times": ["a search for a fragment's poses with the learned potential PET-MAD (69 atoms): 888 s on 16 vCPUs (AMD EPYC).", "a search for a step's saddles with the learned potential PET-MAD (69 atoms): 640 s on 16 vCPUs (AMD EPYC).", "rev-vdW-DF2 search for a saddle and its ends in our DFT code, with the learned potential PET-MAD choosing the steps, 2 runs (69 atoms): 640 to 1,946 s each on 16 vCPUs (AMD EPYC).", "rev-vdW-DF2 relaxation of a slab in our DFT code (64 atoms): 29 s on 16 vCPUs (AMD EPYC).", "rev-vdW-DF2 single point on a slab in our DFT code, with a search for lower electronic states, 3 runs (64 to 69 atoms): 19 to 482 s each on 16 vCPUs (AMD EPYC).", "r²SCAN+rVV10 single point on a slab in our DFT code, with a search for lower electronic states, 2 runs (64 to 69 atoms): 123 to 253 s each on 16 vCPUs (AMD EPYC).", "optB88-vdW single point on a slab in our DFT code, with a search for lower electronic states, 2 runs (64 to 69 atoms): 37 to 72 s each on 16 vCPUs (AMD EPYC).", "RPBE single point on a slab in our DFT code, with a search for lower electronic states, 2 runs (64 to 69 atoms): 32 to 53 s each on 16 vCPUs (AMD EPYC).", "searches for saddles and their ends with a learned potential, and not DFT (69 atoms): 7 s on one shared H100.", "rev-vdW-DF2 force constants of an adsorbate by finite differences in our DFT code (69 atoms): 348 s on 16 vCPUs (AMD EPYC)."]}